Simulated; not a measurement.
{"formula": "ZnScVO4", "space_group": "C2/m", "property": "lattice thermal conductivity", "of": {"temperature_K": 300}, "method": {"name": "harmonic phonons by finite displacements in r²SCAN+U", "program": "Our DFT code for the forces and phonopy 4.13 for the interpolation, with our own scripts for the force constants and sums", "known_error": "In our tests of r²SCAN, 11 of 136 crystals with a measured structure had an imaginary mode, and in 7 crystals whose lowest mode was at 20i to 73i cm⁻¹, VASP's lay within 9 cm⁻¹ of it."}, "notes": ["Wavevectors q are in the reciprocal axes of the conventional cell.", "The remaining notes are on the crystal's structure and ground state.", "In our tests on oxides, the gap in r²SCAN with a U missed measured ones by 0.5 eV on average, and was about as often too wide as too narrow.", "r²SCAN+U can choose the wrong magnetic order, or give one to a crystal that really has none.", "With a U, an order of the d orbitals can distort a crystal far more than it really does."], "caution": "Some of these results are doubtful; see the notes after them.", "structure": {"cell": {"a": 10.495, "b": 5.975, "c": 6.16, "beta": 125.52}, "sites": [["Zn", "4i", 0.3753, 0, 0.6229], ["Sc", "2a", 0, 0, 0], ["Sc", "2c", 0, 0, 0.5], ["V", "4e", 0.25, 0.25, 0], ["O", "4i", 0.2441, 0, 0.2268], ["O", "4i", 0.2455, 0, 0.7694], ["O", "8j", 0.0157, 0.2362, 0.7647]], "relaxed_in": "r²SCAN+U (U = 1 eV on V)", "starting_structure": "a calculated one from the Alexandria database"}, "values": {"conductivity_W_per_m_K": null}, "ground_state": {"method": "r²SCAN+U", "program": "our DFT code", "energy_above_hull_meV_per_atom": 30, "magnetic_order": "antiferromagnetic"}, "notes_on_the_results": {"notes": ["No conductivity was calculated, since the Boltzmann equation needs every phonon to be real.", "There are imaginary modes at 6 of the 6 wavevectors that were calculated. The lowest calculated mode is 384i cm⁻¹ at the zone-boundary point q = (1, 0, 0). It has 94% of its kinetic energy on O, and moves the atoms mostly along b. O moves furthest. So the crystal, as calculated, would distort at 0 K.", "In a magnet with a gap, an imaginary mode of over half the spectrum's highest frequency may mean that the electrons' calculated state is itself unstable, or nearly so, to another order of charges or orbitals. Its size may then be far off, and it needn't show that the real crystal distorts.", "Its d or f orbitals are ordered, and how its modes split depends on which of their states the search found.", "The remaining notes are on the crystal's structure and ground state.", "The crystal's structure is within 0.1 Å of space group Imma.", "The crystal's relaxation began in space group Imma with 14 atoms in the primitive cell, and didn't keep that symmetry."]}, "run_times": {"this_property": ["Our DFT code, r²SCAN+U single point, 119 runs (spin-polarised): from 68 s (28 atoms, 96 k-points) to 7.3 min (56 atoms, 48 k-points) on 16 vCPUs (AMD EPYC), summing to 6.1 h.", "Our DFT code, PBEsol+U single point, 2 runs (28 atoms, 32 k-points, spin-polarised): 31 to 35 s each on 4 vCPUs (AMD EPYC).", "Our DFT code, PBEsol+U single point (28 atoms, 120 k-points, spin-polarised): 22 s on 16 vCPUs (AMD EPYC).", "Our DFT code, PBEsol+U search for the lowest filling of the orbitals (28 atoms, 15 k-points, spin-polarised, light settings): 2.1 min on 4 vCPUs (AMD EPYC).", "Our DFT code, PBEsol+U relaxation (28 atoms, 32 k-points, spin-polarised, 7 steps): 25 s on 16 vCPUs (AMD EPYC).", "Our DFT code, PBEsol+U single point with band energies, 2 runs (28 atoms, 120 k-points, spin-polarised): 18 s (bands at 10 k-points) and 47 s (bands at 77 k-points) on 16 vCPUs (AMD EPYC).", "Our DFT code, PBEsol+U DFPT permittivity and Born charges with their ground state (28 atoms, 72 k-points, further k-points of its own for the field's response, spin-polarised): 5.9 min on 16 vCPUs (AMD EPYC).", "phonopy, phonon spectrum and thermal properties from given force constants (14 atoms): 6 s on 4 vCPUs (AMD EPYC).", "phonopy, phonon density of states from given force constants (14 atoms): 4 s on 4 vCPUs (AMD EPYC).", "Together these used 100 vCPU-hours."]}}